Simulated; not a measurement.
{"formula": "C12H15ClN4O7", "space_group": "P-1", "property": "effective masses", "method": {"name": "r²SCAN+rVV10 without spin–orbit coupling or phonons, as the bare bands' conductivity masses, averaged over each edge's carriers at 300 K", "program": "The DFT code and BoltzTraP2 26.3.1"}, "notes": ["A carrier's mass is the harmonic mean over directions.", "The distance to the next band is the least at one k-point, among the states within 0.1 eV of the edge.", "A density-of-states mass gives the effective density of states at 300 K, and can lie under the conductivity mass where a band isn't parabolic.", "Values are capped at 50 mₑ. A heavier mass is only rough, and the interpolation's noise can make it far too light.", "Coordinates of k are in the reciprocal axes of the conventional cell."], "caution": "The crystal's structure or ground state is in some doubt; see the notes after the results.", "values": {"electron_mass_mₑ": 6.7, "electron_masses_by_direction_mₑ": {"along [101]": 2.6, "at 22° from [10−1]": 20, "normal to the ac plane": "over 50"}, "electron_density_of_states_mass_mₑ": 6.6, "effective_density_of_conduction_states_at_300_K_per_cm3": 4.3e+20, "conduction_bottom_at": "zone-boundary point k = (0.5, 0, 0)", "distance_to_the_next_conduction_band_eV": 0.08, "hole_mass_mₑ": 27, "hole_masses_by_direction_mₑ": {"along a": 9.6, "at 11° from the normal to the ab plane": "over 50", "at 12° from b": "over 50"}, "hole_density_of_states_mass_mₑ": 13, "effective_density_of_valence_states_at_300_K_per_cm3": 1.2e+21, "valence_top_at": "zone-boundary point k = (−0.5, 0.5, 0.5)", "distance_to_the_next_valence_band_eV": 0.06}, "structure": {"cell": {"a": 7.246, "b": 9.619, "c": 10.401, "alpha": 92.64, "beta": 92.53, "gamma": 94.96}, "sites": [["C", "2i", 0.0006, 0.3213, 0.2933], ["C", "2i", 0.0604, 0.4545, 0.3431], ["C", "2i", 0.1745, 0.7014, 0.767], ["C", "2i", 0.2061, 0.4576, 0.7263], ["C", "2i", 0.2369, 0.8499, 0.809], ["C", "2i", 0.2373, 0.0325, 0.9785], ["C", "2i", 0.2477, 0.4789, 0.41], ["C", "2i", 0.2814, 0.5883, 0.7785], ["C", "2i", 0.3112, 0.333, 0.7363], ["C", "2i", 0.4291, 0.5275, 0.1436], ["C", "2i", 0.4677, 0.6033, 0.8434], ["C", "2i", 0.4865, 0.3461, 0.7996], ["H", "2i", 0.0782, 0.6222, 0.0673], ["H", "2i", 0.0892, 0.2367, 0.3009], ["H", "2i", 0.1158, 0.3718, 1.005], ["H", "2i", 0.1044, 0.2116, 0.6374], ["H", "2i", 0.1173, 0.8186, 0.9766], ["H", "2i", 0.1767, 0.8891, 0.5551], ["H", "2i", 0.1598, 0.1077, 0.9284], ["H", "2i", 0.2009, 0.9477, 0.4221], ["H", "2i", 0.2047, 0.0364, 0.0797], ["H", "2i", 0.2201, 0.6889, 0.4426], ["H", "2i", 0.2901, 0.1228, 0.696], ["H", "2i", 0.3261, 0.188, 0.3833], ["H", "2i", 0.3846, 0.0628, 0.9717], ["H", "2i", 0.4283, 0.6236, 0.5011], ["H", "2i", 0.4448, 0.0809, 0.3208], ["O", "2i", 0.0183, 0.3165, 0.9529], ["O", "2i", 0.1364, 0.8702, 0.4653], ["O", "2i", 0.2736, 0.5139, 0.0856], ["O", "2i", 0.3115, 0.9267, 0.7285], ["O", "2i", 0.3222, 0.0905, 0.3528], ["O", "2i", 0.3461, 0.379, 0.419], ["O", "2i", 0.4586, 0.2846, 0.115], ["N", "2i", 0.0407, 0.4367, 0.6656], ["N", "2i", 0.1909, 0.8913, 0.9246], ["N", "2i", 0.2325, 0.2146, 0.6832], ["N", "2i", 0.2992, 0.6071, 0.4563], ["Cl", "2i", 0.3877, 0.7977, 0.198]], "relaxed_in": "r²SCAN+rVV10", "starting_structure": "a measured one from the Crystallography Open Database"}, "ground_state": {"method": "r²SCAN+rVV10", "program": "dft", "energy_above_hull_meV_per_atom": 197, "magnetic_order": "none"}, "notes_on_the_results": {"notes": ["Electrons, whose edge lies at the zone-boundary point k = (0.5, 0, 0): 2.57 mₑ along [101], 20.5 at 22° from [10−1] and 100 normal to the ac plane, with a harmonic mean of 6.70. Their density-of-states mass, with all bands and valleys, is 6.61 mₑ. At the edge's own wavevector, the next band lies 0.31 eV higher. Among the states within 0.1 eV of the edge, that vertical distance falls to about 0.08 eV.", "The valence band comes within 0.02 eV of its top at the zone-boundary point k = (0.5, 0, 0) too.", "Holes, whose edge lies at the zone-boundary point k = (−0.5, 0.5, 0.5): 9.63 mₑ along a, 160 at 11° from the normal to the ab plane and 450 at 12° from b, with a harmonic mean of 26.7. Their band comes within 0.02 eV of that edge at the zone-boundary point k = (0.5, 0, 0), where the gap counts as direct. Their density-of-states mass, with all bands and valleys, is 12.9 mₑ. At the edge's own wavevector, the next band lies 0.08 eV lower. Among the states within 0.1 eV of the edge, that vertical distance falls to about 0.06 eV.", "The remaining notes are on the crystal's structure and ground state.", "In our tests on crystals of molecules, so narrow a gap in r²SCAN+rVV10 was typically 25 to 40% narrower than HSE06's, which may itself be too narrow."], "on_the_method": {"known_error": "We have no test on crystals of molecules or on bands as narrow as its electrons' and holes', whose masses depend strongly on the functional, and whose real carriers often hop as small polarons."}}, "run_times": {"this_property": ["r²SCAN+rVV10 single point with band energies, 5 runs (78 atoms, 18 k-points): from 7 s (bands at 1 k-point) to 5.0 min (bands at 320 k-points) on 16 vCPUs, summing to 7.0 min.", "BoltzTraP2, band interpolation and Boltzmann transport (78 atoms, 4 bands, 295 irreducible k-points): 3 s on 4 vCPUs (AMD EPYC).", "Together these used 1.9 vCPU-hours."]}}